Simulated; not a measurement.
{"material": "amorphous Al₇₄Si₂₆ oxide", "nominal_atomic_percent": {"Al": 28.14, "O": 61.98, "Si": 9.89}, "how_its_cells_were_made": "The learned potential PET-MAD-S 1.6 cooled 6 melts of about 100 atoms (starting temperature 3900 to 4200 K) at 85 to 93 K/ps, with its pressure corrected to DFT's, to 45% of their starting temperature, and then to 300 K in a few ps. VASP, in r²SCAN+rVV10 without spin, then relaxed each glass's atoms and volume at 0 K. Springs kept the hot anions from pairing. So fast a quench leaves more disorder than a real glass has, and the composition may really crystallise or unmix.", "cell": "Number 2 of 6. One cell's values scatter about the glass's.", "atoms_in_the_cell": {"Al": 28, "O": 62, "Si": 10}, "structure": {"method": "A learned potential's quench, last relaxed in r²SCAN+rVV10 by our DFT code.", "cubic_cell_side_angstrom": 10.501, "positions_angstrom": {"Al": [[2.64, 2.78, 9.81], [5.52, 8.09, 4.82], [4.17, 9.92, 3.19], [7.89, 8.15, 7.07], [9.84, 2.73, 8.9], [1.13, 0.42, 9.06], [3.38, 9.11, 8.51], [9.52, 5.97, 6.14], [4.57, 0.43, 0.32], [0.2, 3.18, 3.06], [9.15, 2.01, 0.89], [4.21, 4.34, 8.16], [6.8, 0.77, 7.53], [6.74, 0.11, 2.85], [7.79, 3.23, 3.61], [0.67, 8.51, 7.19], [4.5, 5.3, 10.43], [8.01, 4.28, 0.93], [4.72, 4.78, 5.56], [9.19, 2.02, 5.92], [2.14, 7.99, 4.75], [7.37, 3.96, 7.0], [1.11, 0.29, 2.08], [7.97, 7.58, 3.8], [8.9, 7.04, 0.38], [6.08, 1.89, 5.2], [3.61, 1.37, 7.15], [8.97, 9.95, 9.22]], "O": [[7.9, 9.13, 2.89], [7.32, 8.18, 5.41], [10.31, 6.99, 9.89], [3.17, 4.84, 6.64], [5.69, 1.0, 9.57], [3.01, 4.46, 10.07], [9.26, 6.46, 4.43], [2.68, 0.16, 8.1], [4.5, 6.15, 8.75], [1.03, 0.46, 3.82], [4.6, 5.19, 3.89], [9.26, 7.08, 2.14], [0.45, 4.99, 6.16], [1.85, 7.12, 6.27], [6.99, 2.48, 8.21], [1.09, 7.35, 3.56], [3.83, 9.31, 10.23], [9.64, 7.66, 6.9], [1.5, 5.7, 8.46], [1.88, 3.09, 3.8], [9.4, 3.58, 10.32], [7.74, 9.8, 7.98], [1.87, 8.16, 8.55], [5.38, 3.91, 9.66], [5.58, 4.34, 7.06], [6.92, 4.59, 2.62], [8.86, 3.27, 2.17], [4.97, 5.97, 1.39], [2.2, 7.36, 0.37], [7.03, 3.48, 5.27], [10.41, 9.52, 2.0], [1.39, 10.08, 0.09], [6.8, 7.35, 8.15], [9.17, 3.08, 7.33], [4.41, 2.91, 5.09], [2.52, 1.35, 5.72], [0.28, 4.93, 2.73], [5.71, 9.81, 4.15], [10.5, 0.95, 6.29], [3.75, 8.44, 4.28], [1.43, 9.37, 5.79], [9.47, 2.82, 4.4], [8.09, 5.5, 6.86], [2.67, 9.55, 2.11], [5.24, 0.97, 6.65], [8.59, 8.88, 0.17], [7.74, 5.82, 0.24], [7.16, 2.72, 0.47], [1.07, 2.19, 9.1], [9.32, 1.09, 9.73], [6.31, 7.05, 3.43], [0.34, 1.85, 1.7], [5.13, 6.68, 6.04], [5.33, 10.3, 1.75], [3.67, 1.07, 3.42], [4.62, 8.58, 7.54], [3.52, 2.71, 8.21], [6.73, 1.74, 3.53], [3.29, 1.58, 0.34], [8.22, 0.58, 1.61], [10.48, 9.76, 8.32], [7.64, 1.13, 6.01]], "Si": [[3.1, 2.24, 4.32], [10.39, 6.38, 3.15], [2.46, 8.96, 0.62], [1.16, 0.44, 5.36], [1.34, 6.9, 9.53], [5.67, 5.64, 2.8], [5.32, 7.1, 7.65], [1.75, 5.59, 6.84], [6.26, 2.55, 9.67], [8.89, 9.6, 1.68]]}}, "density": {"method": "The volume that VASP's r²SCAN+rVV10 gave after the learned potential's quench.", "known_error": "It was 4% from the measured density (root mean square) in 45 oxide glasses and dense films.", "g_per_cm3": 2.91}, "thermal_conductivity": {"method": "Calculated by the harmonic theory of Allen and Feldman, in r²SCAN+rVV10 without spin, by our plane-wave PAW DFT code. That relaxed the cell's atoms again at its volume, to 0.003 eV/Å, and found its force constants by perturbation theory, at 500 eV and Γ. They were interpolated to 4×4×4 wavevectors, with the long-ranged forces of the Born charges. A mode's diffusivity sums its couplings to the others by the heat flux, and we gave that sum's delta function a Gaussian's standard deviation of 1.5 meV, which is four spacings of the lower half of the modes. The modes have Bose–Einstein statistics, and the structure is frozen at every temperature. Anharmonicity, the long free paths of sound waves, any electrons' heat and a film's interfaces are left out.", "known_error": "It usually reads low, and it failed its check on films. For about 55 bulk oxide glasses at room temperature, it gave a median 0.8 of the measured value, and 0.65 to 1.1 for eight in ten. About a quarter of those were measured as diffusivities, which we multiplied by our own heat capacities. For 19 oxide and nitride films the median was 0.8 too, but that range was 0.5 to 1.6, and it predicted the changes between one laboratory's films no better than assuming none. In–Zn and In–Ga–Zn oxides read 0.45 to 0.75, and no oxide of Hf or Zr could be checked. Other temperatures are nearly unchecked, and the cold values can be much lower still, as Si₃N₄'s was at 100 K.", "at_300_k_w_per_m_k": 1.2, "along_x_y_and_z_at_300_k_w_per_m_k": [1.24, 1.14, 1.23], "by_temperature_w_per_m_k": {"100 K": 0.486, "150 K": 0.749, "200 K": 0.948, "250 K": 1.09, "300 K": 1.2, "400 K": 1.34, "500 K": 1.43, "600 K": 1.48}}, "dielectric_response": {"method": "Perturbation theory in r²SCAN+rVV10 by our DFT code, on a shifted 2×2×2 mesh, with the ions' part from the harmonic modes at Γ. One soft mode can dominate that part in a cell.", "known_error": "These weren't themselves checked against measurements. In 356 oxide cells both constants were a median 2% above those of a method in VASP, whose static constant erred by about 25% against measured oxides. That one was 1.6 to 1.8 times too high for five of nine films with much La or Zr, and only 0.4 to 0.6 of the four highest measured constants, those of Nb₂O₅, SrTa₂O₆, LaLuO₃ and a bismuth borate.", "electronic_dielectric_constant": 2.64, "static_dielectric_constant": 7.31, "mean_born_charges_e": {"Al": 2.77, "O": -1.76, "Si": 3.12}}, "run_times": ["r²SCAN+rVV10 relaxation, perturbation theory with a field and Allen–Feldman sums in our DFT code (100 atoms): 352 s on 16 vCPUs (AMD EPYC)."]}